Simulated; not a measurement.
{"formula": "Sn2Ta2O7", "space_group": "Fd-3m", "property": "relaxed structure and ground state", "method": {"name": "r²SCAN+D3", "program": "dft", "in_general": "The crystal is relaxed with density functional theory in a plane-wave PAW code, using r²SCAN+D3, with spin. That is r²SCAN, a meta-GGA functional, with the D3(BJ) correction for dispersion forces. DFT starts from a learned potential's guess (PET-MAD or PET-OMat) where that lies near the starting structure, and from the starting structure too where the guess goes far. A few collinear magnetic orders are tried wherever a moment survives, and the relaxation keeps the starting symmetry unless such an order lowers it. All this is at 0 K, for perfectly ordered crystals, without zero-point energy, spin–orbit coupling or a Hubbard U. D3 adds an attraction between pairs of atoms, whose strength goes by their elements and their numbers of neighbours. It is used with Becke–Johnson damping and without its three-body term. D4 has one, but its pair terms differ too, since they depend on charges and have other fitted numbers. In the binding between layers, chains or molecules, that difference outweighed the triples in about half of 38 crystals that we compared. For some elements the pairs' strength can change abruptly with the number of neighbours, which put steps of up to 75 meV per atom in the energies of their measured crystals as we scaled the cells. Such steps turned up with Cr, Mn, Fe, Co, Ni, Ge, Mo, Tc, Ru, Pd, In, Sn, W, Re, Tl and Pb, though seldom with some of them."}, "notes": ["The dispersion term of r²SCAN+D3 can change abruptly with an atom's number of neighbours. As we scaled measured crystals' cells, this put steps of up to 6 meV per atom in the energies of some with Sn. We didn't check this crystal or its elements' references for such a step. One could make its cell and energy wrong."], "values": {"volume_Å3_per_atom": 13.54, "density_g_per_cm3": 7.93, "formation_energy_eV_per_atom": -2.384, "band_gap_eV": 1.62, "least_direct_gap_eV": 1.78, "magnetic_order": "none"}, "structure": {"origin_choice": 2, "cell": {"a": 10.603}, "sites": [["Sn", "16c", 0, 0, 0], ["Ta", "16d", 0.5, 0.5, 0.5], ["O", "8a", 0.125, 0.125, 0.125], ["O", "48f", 0.4372, 0.125, 0.125]], "relaxed_in": "r²SCAN+D3", "starting_structure": "a calculated one from the Materials Project", "before_relaxation": {"space_group": "Fd-3m", "origin_choice": 2, "cell": {"a": 10.729}, "sites": [["Sn", "16c", 0, 0, 0], ["Ta", "16d", 0.5, 0.5, 0.5], ["O", "8a", 0.125, 0.125, 0.125], ["O", "48f", 0.438, 0.125, 0.125]]}}, "notes_on_the_results": {"notes": ["Relaxed Sn₂Ta₂O₇: space group Fd-3m, 22 atoms in the primitive cell, 13.54 Å³ per atom, 7.93 g/cm³", "Neighbours: Sn has 8 O (2 at 2.30 and 6 at 2.73 Å, the nearest two 180° apart). Ta has 6 O at 1.99 Å [TaO₆ octahedron]. O1 has 4 Sn at 2.30 Å. O2 has 2 Ta at 1.99 Å (141° apart) and 2 Sn at 2.73 Å. The shortest Sn–Sn distance is 3.75 Å, Sn–Ta 3.75 Å and Ta–Ta 3.75 Å.", "Formation energy: −2.384 eV per atom, from grey Sn (space group Fd-3m), bcc Ta (space group Im-3m) and O₂ molecules.", "Magnetism: no moments survive from a start with parallel spins.", "Band gap (r²SCAN+D3): 1.62 eV, indirect, from L to Γ. The least direct gap is 1.78 eV, at L."]}, "run_times": {"this_calculation": ["r²SCAN+D3 single point, 2 runs (22 atoms): 6 s (5×5×5 k-mesh) and 8 s (3×3×3 k-mesh, spin-polarised) on 4 vCPUs (AMD EPYC).", "r²SCAN+D3 relaxation (22 atoms, 3×3×3 k-mesh, 5 steps): 7 s on 4 vCPUs (AMD EPYC).", "r²SCAN+D3 single point with band energies, 3 runs (22 atoms, 3×3×3 k-mesh): from 12 s (bands at 8 k-points) to 18 s (bands at 21 k-points) on 4 vCPUs (Intel Xeon), summing to 43 s.", "s-dftd3, D3 dispersion energies at several volumes (22 atoms): 1 s on 4 vCPUs (Intel Xeon).", "Together these used 4.3 vCPU-minutes."]}}